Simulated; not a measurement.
{"series": "Ions by the loss of Me from PMeₙ, in the gas", "what_changes": "the number of Me ligands, n", "about": "These values are gathered from the members' own records, and the series may have further members that aren't given here. A pair of members is compared in the methods that have both. The methods disagree on it if two put it in opposite orders, each by more than any stated margin, and it's otherwise too close to tell if one is within that margin. Signs are counted likewise. A percentage is null where the mean size is within the margin. Agreement between methods doesn't show that they're right.", "quantities": [{"quantity": "the threshold at 0 K of dissociative attachment, with the electron on what is lost, in eV", "methods_and_checks": ["A threshold is the least energy that an electron has to bring for the parts at rest, with no barrier or resonance calculated, and a negative one means that the step gives out energy. Single points in PySCF, in a triple-zeta basis with diffuse functions (quadruple zeta for CCSD(T)), on ωB97X-D3(BJ) structures, with a shared spin–orbit shift and, unless the value is vertical, zero-point energy. A member may never have been made. Each ion has the lowest form that any start reached. Other isomers weren't searched for, and may lie lower. Thresholds of attachment aren't checked against measurements."], "members": [{"member": "e⁻ + PMe → P + CH3⁻", "ωB97M-V": 2.74, "PBE0-D3(BJ)": 2.89, "r²SCAN-D4": 2.81, "B2GP-PLYP-D3(BJ)": 2.7, "CCSD(T)": 2.56}, {"member": "e⁻ + PMe2 → PMe + CH3⁻", "ωB97M-V": 2.9, "PBE0-D3(BJ)": 2.95, "r²SCAN-D4": 2.85, "B2GP-PLYP-D3(BJ)": 2.86, "CCSD(T)": 2.78}, {"member": "e⁻ + PMe3 → PMe2 + CH3⁻", "ωB97M-V": 3.1, "PBE0-D3(BJ)": 3.09, "r²SCAN-D4": 2.95, "B2GP-PLYP-D3(BJ)": 3.06, "CCSD(T)": 3.05}], "agreement": {"margin": 0.05, "all methods": {"on_each_member's_sign": {"agree": 3, "disagree": 0}, "on_each_pair's_order": {"agree": 2, "disagree": 0, "too_close_to_tell": 1}}, "PBE0-D3(BJ) against ωB97M-V": {"on_each_member's_sign": {"agree": 3, "disagree": 0}, "on_each_pair's_order": {"agree": 3, "disagree": 0}, "mean_difference": 0.0633, "mean_absolute_difference_as_percent_of_the_mean_size": 2.4, "mean_absolute_difference_in_changes_between_members_as_percent_of_their_mean_size": 44.4}, "r²SCAN-D4 against ωB97M-V": {"on_each_member's_sign": {"agree": 3, "disagree": 0}, "on_each_pair's_order": {"agree": 2, "disagree": 0, "too_close_to_tell": 1}, "mean_difference": -0.0433, "mean_absolute_difference_as_percent_of_the_mean_size": 3.1, "mean_absolute_difference_in_changes_between_members_as_percent_of_their_mean_size": 61.1}, "B2GP-PLYP-D3(BJ) against ωB97M-V": {"on_each_member's_sign": {"agree": 3, "disagree": 0}, "on_each_pair's_order": {"agree": 3, "disagree": 0}, "mean_difference": -0.04, "mean_absolute_difference_as_percent_of_the_mean_size": 1.4, "mean_absolute_difference_in_changes_between_members_as_percent_of_their_mean_size": 0.0}, "CCSD(T) against ωB97M-V": {"on_each_member's_sign": {"agree": 3, "disagree": 0}, "on_each_pair's_order": {"agree": 3, "disagree": 0}, "mean_difference": -0.117, "mean_absolute_difference_as_percent_of_the_mean_size": 4.0, "mean_absolute_difference_in_changes_between_members_as_percent_of_their_mean_size": 36.1}}}, {"quantity": "the threshold at 0 K of dissociative ionisation, in eV", "methods_and_checks": ["A threshold is the least energy that an electron has to bring for the parts at rest, with no barrier or resonance calculated, and a negative one means that the step gives out energy. Single points in PySCF, in a triple-zeta basis with diffuse functions (quadruple zeta for CCSD(T)), on ωB97X-D3(BJ) structures, with a shared spin–orbit shift and, unless the value is vertical, zero-point energy. A member may never have been made. Each ion has the lowest form that any start reached. Other isomers weren't searched for, and may lie lower. The check that follows covers only the members that are marked as within it. On 16 measured thresholds of dissociative ionisation (of halomethanes, three hydrides and three carbonyls), ωB97M-V is off by a mean of 0.25 eV (2.1%), which passes the limit of 3% that was set beforehand, as do its trends."], "members": [{"member": "e⁻ + PMe → P⁺ + CH3 + 2 e⁻", "ωB97M-V": 13.04, "PBE0-D3(BJ)": 13.33, "r²SCAN-D4": 13.29, "B2GP-PLYP-D3(BJ)": 13.0, "CCSD(T)": 13.1}, {"member": "e⁻ + PMe2 → PMe⁺ + CH3 + 2 e⁻", "ωB97M-V": 11.62, "PBE0-D3(BJ)": 11.77, "r²SCAN-D4": 11.68, "B2GP-PLYP-D3(BJ)": 11.63, "CCSD(T)": 11.72}, {"member": "e⁻ + PMe3 → PMe2⁺ + CH3 + 2 e⁻", "ωB97M-V": 10.92, "PBE0-D3(BJ)": 11.0, "r²SCAN-D4": 10.86, "B2GP-PLYP-D3(BJ)": 10.93, "CCSD(T)": 11.05}], "agreement": {"margin": 0.05, "all methods": {"on_each_member's_sign": {"agree": 3, "disagree": 0}, "on_each_pair's_order": {"agree": 3, "disagree": 0}}, "PBE0-D3(BJ) against ωB97M-V": {"on_each_member's_sign": {"agree": 3, "disagree": 0}, "on_each_pair's_order": {"agree": 3, "disagree": 0}, "mean_difference": 0.173, "mean_absolute_difference_as_percent_of_the_mean_size": 1.5, "mean_absolute_difference_in_changes_between_members_as_percent_of_their_mean_size": 9.9}, "r²SCAN-D4 against ωB97M-V": {"on_each_member's_sign": {"agree": 3, "disagree": 0}, "on_each_pair's_order": {"agree": 3, "disagree": 0}, "mean_difference": 0.0833, "mean_absolute_difference_as_percent_of_the_mean_size": 1.0, "mean_absolute_difference_in_changes_between_members_as_percent_of_their_mean_size": 14.6}, "B2GP-PLYP-D3(BJ) against ωB97M-V": {"on_each_member's_sign": {"agree": 3, "disagree": 0}, "on_each_pair's_order": {"agree": 3, "disagree": 0}, "mean_difference": -0.00667, "mean_absolute_difference_as_percent_of_the_mean_size": 0.2, "mean_absolute_difference_in_changes_between_members_as_percent_of_their_mean_size": 2.4}, "CCSD(T) against ωB97M-V": {"on_each_member's_sign": {"agree": 3, "disagree": 0}, "on_each_pair's_order": {"agree": 3, "disagree": 0}, "mean_difference": 0.0967, "mean_absolute_difference_as_percent_of_the_mean_size": 0.8, "mean_absolute_difference_in_changes_between_members_as_percent_of_their_mean_size": 3.3}}}, {"quantity": "the threshold at 0 K of dissociative attachment, with the electron on what remains, in eV", "methods_and_checks": ["A threshold is the least energy that an electron has to bring for the parts at rest, with no barrier or resonance calculated, and a negative one means that the step gives out energy. Single points in PySCF, in a triple-zeta basis with diffuse functions (quadruple zeta for CCSD(T)), on ωB97X-D3(BJ) structures, with a shared spin–orbit shift and, unless the value is vertical, zero-point energy. A member may never have been made. Each ion has the lowest form that any start reached. Other isomers weren't searched for, and may lie lower. Thresholds of attachment aren't checked against measurements."], "members": [{"member": "e⁻ + PMe → P⁻ + CH3", "ωB97M-V": 2.01, "PBE0-D3(BJ)": 2.05, "r²SCAN-D4": 1.91, "B2GP-PLYP-D3(BJ)": 1.99, "CCSD(T)": 1.93}, {"member": "e⁻ + PMe2 → PMe⁻ + CH3", "ωB97M-V": 2.32, "PBE0-D3(BJ)": 2.34, "r²SCAN-D4": 2.17, "B2GP-PLYP-D3(BJ)": 2.29, "CCSD(T)": 2.24}, {"member": "e⁻ + PMe3 → PMe2⁻ + CH3", "ωB97M-V": 2.55, "PBE0-D3(BJ)": 2.55, "r²SCAN-D4": 2.36, "B2GP-PLYP-D3(BJ)": 2.5, "CCSD(T)": 2.48}], "agreement": {"margin": 0.05, "all methods": {"on_each_member's_sign": {"agree": 3, "disagree": 0}, "on_each_pair's_order": {"agree": 3, "disagree": 0}}, "PBE0-D3(BJ) against ωB97M-V": {"on_each_member's_sign": {"agree": 3, "disagree": 0}, "on_each_pair's_order": {"agree": 3, "disagree": 0}, "mean_difference": 0.02, "mean_absolute_difference_as_percent_of_the_mean_size": 0.9, "mean_absolute_difference_in_changes_between_members_as_percent_of_their_mean_size": 7.4}, "r²SCAN-D4 against ωB97M-V": {"on_each_member's_sign": {"agree": 3, "disagree": 0}, "on_each_pair's_order": {"agree": 3, "disagree": 0}, "mean_difference": -0.147, "mean_absolute_difference_as_percent_of_the_mean_size": 6.4, "mean_absolute_difference_in_changes_between_members_as_percent_of_their_mean_size": 16.7}, "B2GP-PLYP-D3(BJ) against ωB97M-V": {"on_each_member's_sign": {"agree": 3, "disagree": 0}, "on_each_pair's_order": {"agree": 3, "disagree": 0}, "mean_difference": -0.0333, "mean_absolute_difference_as_percent_of_the_mean_size": 1.5, "mean_absolute_difference_in_changes_between_members_as_percent_of_their_mean_size": 5.6}, "CCSD(T) against ωB97M-V": {"on_each_member's_sign": {"agree": 3, "disagree": 0}, "on_each_pair's_order": {"agree": 3, "disagree": 0}, "mean_difference": -0.0767, "mean_absolute_difference_as_percent_of_the_mean_size": 3.3, "mean_absolute_difference_in_changes_between_members_as_percent_of_their_mean_size": 1.9}}}]}